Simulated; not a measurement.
{"material": "amorphous SiO₂/largely crystalline HfO₂ with an oxide layer of 75% Lu and 25% Be", "family": "dipole layers between amorphous silica and largely crystalline hafnia", "design": {"dopant": "Lu", "codopant": "Be", "share": 25}, "added_cations_1e14_per_cm2": {"Be": 1.81, "Lu": 5.44}, "method": "Learned potentials made this structure. NEP89 quenched the two films, and PET-MAD relaxed them, and then, with every mass set to 25 u, melted the middle of the stack at 5000 K, held it at 3200 K for 4.5 ps, cooled it to 1400 K in 9 ps and then to 100 K, and relaxed it. r²SCAN at 500 eV (PAW, Γ point, dipole correction) then relaxed it for up to 12 steps, towards 0.12 eV/Å. Atoms tagged 0 stayed where the potentials put them, and those tagged 2 moved as one body. The undoped stacks' and crystalline oxides' values were calculated beforehand in the DFT code, with the same PAW files. A threshold shift is the vacuum step of a blank, which is the same stack with a layer of HfO₂, less this stack's.", "check_against_measurements": "This method missed its check: for six elements, differences between mean shifts were 0.32 V off, where 0.25 was allowed and predicting no change gives 0.44. That supports a large change's direction, and not its size. The other quantities are unchecked. No measured shift was compared for Be. No measured shift was compared for Lu.", "limits": "There is no silicon channel, gate metal or fixed charge, and the layer was put at the interface by hand. The potentials have no explicit long-range electrostatics. PET-MAD's energies favour large dipoles more than r²SCAN's do, so it probably exaggerates differences between layers. The slab's free faces can set its gap. The melt's height is fixed by an assumed volume for each oxide, which the added thickness mostly repeats.", "note": "This is one small glass. Its step scatters from glass to glass by 0.6 to 1.2 V, depending on the layer, so only the mean of many is a prediction. A state's shares are as the DFT code divides it among the atoms, and another division would give other shares.", "zero_of_the_shifts": "The blank only adds HfO₂ to HfO₂, which should shift nothing, yet its vacuum step lies 0.26 ± 0.05 V from that of the stack with no layer, for an unknown cause. So the zero of these shifts is unsure by about that much, and those from the blank were mostly more negative than the measured ones. This layer's mean shift is negative from the blank and positive from the stack with no layer, so the calculation doesn't show which way it moves a threshold.", "threshold_shift_of_all_cells_V": {"mean": -0.246, "standard_error": 0.077, "cells": 128, "mean_from_the_stack_with_no_layer": 0.019}, "r2SCAN": {"vacuum_step_hafnia_less_silica_eV": -0.054, "slab_gap_eV": 3.992, "highest_filled_state_shares": {"O": 0.88, "Si": 0.0, "Hf": 0.02, "Lu": 0.1, "Be": 0.0}, "lowest_empty_state_shares": {"O": 0.68, "Si": 0.23, "Hf": 0.05, "Lu": 0.03, "Be": 0.01}, "threshold_shift_V": -1.116, "largest_force_left_eV_per_angstrom": 0.363, "dopants": {"Be": {"effective_coordination_number": 2.99, "oxygen_bond_angstrom": 1.541, "share_of_its_oxygens_on_Si": 0.33, "share_of_its_oxygens_on_Hf": 0.33}, "Lu": {"effective_coordination_number": 5.47, "oxygen_bond_angstrom": 2.233, "share_of_its_oxygens_on_Si": 0.21, "share_of_its_oxygens_on_Hf": 0.67}}, "Si_O_Si_bridges": 46, "oxygens_on_one_Si": 4, "O_O_bonds": 0}, "structure_from_the_learned_potentials": {"cell_angstrom": [10.5, 10.5, 28.0], "elements": "O O O O O Si Si O O O O O O O Si O O Si O O O Si Si Si Si O O Si O O O Si O Si O O O O O O O Si O O O Si O Si O O Si Si O O Si O Si O O Si Si O O O Si O Si O O Si O Si Hf Hf Hf Hf Hf O O O O Hf O O Hf O Hf Hf Hf O O O O Hf O Hf O O O O O O O O O O O O O O O Hf Hf O Hf O Hf O O O Hf O Hf O O O O Hf O Hf O Hf Hf Hf O O O O O O O O O Hf O O Lu Lu Lu O Lu O O Be Lu O O Lu O O O O Be", "tags": "1110111100111110000111101000101100000110110110000100000100101100011000012121212121222121221112221112222122112112122122121111221111112122122122111111111111111111111", "positions_angstrom": [[3.553, 8.471, 12.878], [2.651, 7.781, 10.379], [2.266, 4.649, 9.832], [6.349, 4.383, 5.558], [7.044, 8.843, 9.249], [3.481, 7.336, 11.712], [2.152, 4.561, 11.444], [4.969, 6.874, 11.26], [3.03, 7.819, 5.911], [0.044, 4.913, 8.289], [10.199, 0.29, 9.741], [8.501, 3.09, 11.899], [8.186, 9.531, 11.706], [6.56, 4.806, 11.263], [0.695, 0.343, 11.02], [4.617, 9.996, 6.079], [5.6, 1.878, 5.565], [1.66, 4.864, 8.345], [2.139, 3.711, 7.313], [2.683, 5.93, 12.234], [7.65, 7.106, 11.138], [6.999, 3.251, 11.203], [2.457, 8.978, 9.289], [7.954, 4.515, 5.823], [6.34, 6.284, 10.646], [3.749, 8.804, 8.26], [10.024, 2.492, 7.244], [2.183, 3.877, 5.692], [6.787, 2.767, 9.658], [4.959, 3.397, 7.638], [0.129, 10.099, 12.361], [10.021, 3.13, 11.214], [3.728, 3.622, 5.262], [8.817, 10.15, 5.959], [9.662, 0.844, 5.227], [1.021, 2.878, 5.097], [1.15, 9.013, 8.258], [3.225, 3.447, 12.028], [6.328, 6.378, 9.022], [2.187, 6.271, 7.75], [0.529, 4.338, 11.743], [4.251, 2.177, 11.625], [5.723, 0.973, 8.038], [9.537, 8.36, 9.678], [2.092, 10.239, 10.35], [6.803, 7.678, 8.11], [1.872, 5.429, 5.284], [10.202, 9.527, 8.741], [5.679, 7.827, 6.941], [3.826, 0.82, 12.303], [5.149, 3.364, 6.01], [10.038, 2.383, 5.617], [9.385, 9.998, 7.46], [8.171, 4.303, 7.438], [5.798, 0.552, 6.455], [4.297, 2.196, 9.981], [9.48, 3.697, 8.186], [8.848, 3.365, 5.077], [8.299, 0.517, 13.84], [4.233, 8.568, 6.746], [8.12, 8.512, 10.47], [9.478, 3.193, 9.697], [7.244, 10.468, 6.076], [8.555, 5.945, 5.306], [9.135, 7.288, 6.026], [0.58, 1.918, 11.418], [5.428, 2.358, 8.821], [8.223, 7.359, 7.384], [0.26, 7.228, 6.203], [1.817, 6.752, 6.239], [8.934, 8.699, 5.224], [9.087, 9.868, 13.059], [0.935, 1.34, 22.487], [5.118, 4.812, 18.719], [3.53, 3.091, 21.402], [10.452, 8.344, 18.785], [8.778, 6.59, 21.379], [3.85, 3.117, 19.216], [2.413, 4.839, 21.107], [9.026, 6.616, 19.192], [7.658, 4.841, 21.094], [6.654, 4.891, 15.074], [4.9, 3.095, 22.876], [7.342, 10.085, 22.912], [6.194, 1.339, 22.498], [9.036, 10.07, 19.25], [3.53, 6.592, 21.399], [7.908, 3.013, 17.43], [8.776, 10.09, 21.378], [2.087, 3.088, 22.923], [3.814, 10.079, 19.207], [9.043, 8.416, 17.27], [1.221, 8.25, 17.074], [6.195, 4.84, 22.496], [10.145, 3.09, 22.854], [0.939, 4.838, 22.489], [6.349, 10.168, 18.967], [1.269, 1.211, 17.127], [1.18, 5.024, 17.183], [4.94, 1.347, 20.917], [4.94, 8.341, 20.915], [7.344, 6.591, 22.91], [2.085, 6.591, 22.916], [3.884, 8.27, 17.308], [7.659, 8.34, 21.091], [10.187, 1.344, 20.897], [6.323, 3.039, 18.72], [9.017, 3.111, 19.218], [10.188, 8.344, 20.899], [8.137, 3.417, 15.326], [2.728, 6.769, 15.383], [6.196, 8.338, 22.494], [7.812, 6.717, 17.484], [7.343, 3.092, 22.912], [0.939, 8.342, 22.487], [3.8, 6.526, 19.223], [3.528, 10.094, 21.398], [4.899, 10.094, 22.87], [6.521, 8.428, 17.078], [2.084, 10.091, 22.92], [2.535, 10.148, 17.369], [9.127, 4.822, 17.289], [5.101, 1.358, 18.743], [9.066, 1.304, 17.342], [10.146, 6.592, 22.853], [4.899, 6.592, 22.875], [1.034, 3.094, 18.913], [5.214, 8.37, 18.802], [1.094, 10.024, 18.964], [2.513, 6.582, 17.55], [5.25, 6.248, 14.563], [10.459, 4.846, 18.844], [8.776, 3.091, 21.379], [0.018, 1.314, 18.77], [2.412, 1.343, 21.104], [10.187, 4.839, 20.901], [5.273, 10.092, 14.201], [2.414, 8.344, 21.106], [4.938, 4.845, 20.916], [3.863, 1.265, 17.207], [10.143, 10.096, 22.852], [7.658, 1.34, 21.101], [9.46, 8.617, 14.054], [7.809, 10.104, 17.592], [5.314, 3.44, 14.691], [6.556, 4.914, 17.045], [1.208, 8.202, 14.908], [3.534, 4.84, 14.668], [6.458, 1.374, 14.569], [5.864, 2.45, 12.097], [10.431, 4.509, 15.47], [3.834, 4.905, 17.105], [10.461, 6.395, 14.672], [4.182, 10.064, 13.106], [2.467, 3.029, 17.27], [6.312, 6.594, 18.896], [7.958, 6.511, 15.35], [4.539, 8.257, 15.189], [1.862, 3.638, 15.169], [2.71, 9.622, 15.394], [1.09, 6.636, 19.081], [6.658, 1.207, 16.755], [9.14, 7.186, 14.62]]}, "structure_after_r2SCAN": {"cell_angstrom": [10.5, 10.5, 28.0], "elements": "O O O O O Si Si O O O O O O O Si O O Si O O O Si Si Si Si O O Si O O O Si O Si O O O O O O O Si O O O Si O Si O O Si Si O O Si O Si O O Si Si O O O Si O Si O O Si O Si Hf Hf Hf Hf Hf O O O O Hf O O Hf O Hf Hf Hf O O O O Hf O Hf O O O O O O O O O O O O O O O Hf Hf O Hf O Hf O O O Hf O Hf O O O O Hf O Hf O Hf Hf Hf O O O O O O O O O Hf O O Lu Lu Lu O Lu O O Be Lu O O Lu O O O O Be", "tags": "1110111100111110000111101000101100000110110110000100000100101100011000012121212121222121221112221112222122112112122122121111221111112122122122111111111111111111111", "positions_angstrom": [[3.398, 8.346, 12.711], [2.527, 7.727, 10.26], [2.217, 4.588, 9.816], [6.349, 4.383, 5.558], [7.013, 8.877, 9.208], [3.396, 7.271, 11.554], [2.098, 4.538, 11.42], [4.862, 6.777, 11.072], [3.03, 7.819, 5.911], [0.044, 4.913, 8.289], [10.289, 0.323, 9.681], [8.492, 3.023, 11.84], [8.249, 9.697, 11.574], [6.652, 4.835, 11.293], [0.839, 0.414, 10.912], [4.617, 9.996, 6.079], [5.6, 1.878, 5.565], [1.66, 4.864, 8.345], [2.139, 3.711, 7.313], [2.585, 5.929, 12.12], [7.539, 7.238, 11.181], [7.011, 3.257, 11.131], [2.458, 8.986, 9.251], [7.954, 4.515, 5.823], [6.329, 6.294, 10.638], [3.749, 8.804, 8.26], [10.024, 2.492, 7.244], [2.183, 3.877, 5.692], [6.768, 2.842, 9.582], [4.959, 3.397, 7.638], [0.276, 10.168, 12.233], [10.018, 3.112, 11.185], [3.728, 3.622, 5.262], [8.817, 10.15, 5.959], [9.662, 0.844, 5.227], [1.021, 2.878, 5.097], [1.15, 9.013, 8.258], [3.332, 3.592, 11.932], [6.404, 6.36, 9.014], [2.187, 6.271, 7.75], [0.476, 4.334, 11.765], [4.225, 2.228, 11.609], [5.723, 0.973, 8.038], [9.505, 8.374, 9.663], [2.219, 10.294, 10.256], [6.803, 7.678, 8.11], [1.872, 5.429, 5.284], [10.202, 9.527, 8.741], [5.679, 7.827, 6.941], [3.605, 1.076, 12.471], [5.149, 3.364, 6.01], [10.038, 2.383, 5.617], [9.385, 9.998, 7.46], [8.171, 4.303, 7.438], [5.798, 0.552, 6.455], [4.275, 2.146, 9.964], [9.48, 3.697, 8.186], [8.848, 3.365, 5.077], [8.482, 0.616, 13.721], [4.233, 8.568, 6.746], [8.084, 8.583, 10.441], [9.462, 3.182, 9.68], [7.244, 10.468, 6.076], [8.555, 5.945, 5.306], [9.135, 7.288, 6.026], [0.681, 1.985, 11.295], [5.403, 2.353, 8.814], [8.223, 7.359, 7.384], [0.26, 7.228, 6.203], [1.817, 6.752, 6.239], [8.934, 8.699, 5.224], [9.215, 9.978, 12.894], [1.138, 1.497, 21.85], [5.314, 4.97, 18.116], [3.732, 3.248, 20.765], [10.658, 8.513, 18.147], [8.981, 6.748, 20.742], [4.043, 3.269, 18.578], [2.616, 4.996, 20.47], [9.231, 6.754, 18.564], [7.861, 4.998, 20.457], [6.874, 5.013, 14.493], [5.103, 3.252, 22.238], [7.545, 10.242, 22.275], [6.397, 1.496, 21.861], [9.237, 10.225, 18.606], [3.733, 6.749, 20.762], [8.086, 3.179, 16.893], [8.979, 10.247, 20.741], [2.29, 3.245, 22.286], [4.013, 10.257, 18.574], [9.223, 8.546, 16.67], [1.453, 8.479, 16.429], [6.398, 4.997, 21.858], [10.348, 3.247, 22.217], [1.142, 4.995, 21.852], [6.556, 10.276, 18.347], [1.455, 1.373, 16.534], [1.382, 5.197, 16.573], [5.143, 1.504, 20.28], [5.143, 8.498, 20.278], [7.546, 6.748, 22.273], [2.288, 6.748, 22.279], [4.062, 8.486, 16.691], [7.862, 8.497, 20.454], [10.39, 1.501, 20.26], [6.522, 3.243, 18.192], [9.222, 3.255, 18.606], [10.39, 8.501, 20.262], [8.264, 3.489, 14.756], [2.988, 6.927, 14.888], [6.399, 8.495, 21.857], [8.003, 6.85, 16.899], [7.546, 3.249, 22.275], [1.142, 8.498, 21.85], [4.002, 6.71, 18.592], [3.731, 10.251, 20.761], [5.102, 10.251, 22.233], [6.698, 8.534, 16.414], [2.287, 10.248, 22.282], [2.72, 10.32, 16.809], [9.33, 4.941, 16.678], [5.331, 1.517, 18.102], [9.24, 1.456, 16.721], [10.349, 6.749, 22.216], [5.102, 6.749, 22.238], [1.216, 3.258, 18.307], [5.41, 8.523, 18.174], [1.296, 10.19, 18.371], [2.703, 6.762, 16.952], [5.498, 6.376, 13.949], [10.663, 5.017, 18.221], [8.979, 3.248, 20.742], [0.196, 1.479, 18.146], [2.614, 1.5, 20.467], [10.39, 4.996, 20.264], [5.381, 10.349, 14.015], [2.617, 8.501, 20.469], [5.14, 5.002, 20.279], [4.054, 1.429, 16.585], [10.346, 10.253, 22.215], [7.861, 1.497, 20.464], [9.615, 8.703, 13.778], [8.014, 10.244, 16.974], [5.47, 3.587, 14.287], [6.753, 5.068, 16.463], [1.53, 8.347, 14.191], [3.734, 4.974, 14.207], [6.604, 1.588, 14.21], [5.882, 2.398, 11.966], [10.639, 4.625, 14.862], [4.026, 5.061, 16.508], [10.765, 6.51, 14.062], [3.876, 10.685, 13.688], [2.659, 3.177, 16.711], [6.51, 6.756, 18.294], [8.227, 6.556, 14.783], [4.857, 8.33, 14.656], [2.048, 3.754, 14.587], [2.884, 10.008, 14.708], [1.282, 6.824, 18.46], [6.784, 1.433, 16.361], [9.432, 7.245, 14.166]]}, "run_times": ["melt and quench of 2 cells with the learned potential PET-MAD, 64 runs (163 atoms): 2,660 to 5,688 s each on 4 vCPUs (AMD EPYC, Intel Xeon).", "r²SCAN relaxation, 128 runs (163 atoms): 134 to 571 s each on 16 vCPUs (AMD EPYC, Intel Xeon).", "HSE06 single point, 4 runs (163 atoms): 427 to 854 s each on 16 vCPUs (AMD EPYC, Intel Xeon)."]}